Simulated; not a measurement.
{"formula": "Mg2MnPuO6", "space_group": "R3", "property": "effective masses", "method": {"name": "r²SCAN+U without spin–orbit coupling or phonons, as the bare bands' conductivity masses, averaged over each edge's carriers at 300 K", "program": "The DFT code and BoltzTraP2 26.3.1"}, "notes": ["A carrier's mass is the harmonic mean over directions.", "The distance to the next band is the least at one k-point, among the states within 0.1 eV of the edge.", "A density-of-states mass is that of one band with both spins which would hold as many carriers.", "The moments are held in their order, which a real crystal may have lost at 300 K. Another order, even of nearly the same energy, can halve or double a heavy mass.", "These masses can depend strongly on the U, and with the same U two codes differed by a quarter in one of our tests. Real carriers in such a crystal may hop as small polarons, which are left out.", "In reality an actinide's 5f bands are much changed by spin–orbit coupling and by correlation, which are left out, so the figures for any edge that is made of them are only a rough guide.", "Coordinates of k are in the reciprocal axes of the conventional cell.", "The remaining notes are on the crystal's structure and ground state.", "A partly filled 5f shell has several states in r²SCAN, and a calculation can end in one that is up to 0.1 eV per atom above the lowest, with another gap and another ranking of the magnetic orders.", "r²SCAN puts the filled 5f levels of plutonium too high and the empty ones too low, so the real gap may be much wider than r²SCAN's, as it was by 1.5 to 2 eV in our tests of three dioxides.", "With spin–orbit coupling a gap in r²SCAN+U is usually too narrow, so it needn't be nearer the real one than the gap without.", "r²SCAN+U can choose the wrong magnetic order, or give one to a crystal that really has none."], "caution": "Some of these results are doubtful; see the notes after them.", "values": {"electron_mass_mₑ": 1.8, "electron_masses_by_direction_mₑ": {"in the ab plane": 2.8, "along c": 1.0}, "electron_density_of_states_mass_mₑ": 2.7, "effective_density_of_conduction_states_at_300_K_per_cm3": 1.1e+20, "conduction_bottom_at": "near k = (0, 0, 0.52)", "distance_to_the_next_conduction_band_of_its_spin_eV": 0.28, "distance_to_the_conduction_bottom_of_the_other_spin_eV": 1.39, "hole_mass_mₑ": 5.2, "hole_masses_by_direction_mₑ": {"in the ab plane": 5.8, "along c": 4.2}, "hole_density_of_states_mass_mₑ": 6.6, "effective_density_of_valence_states_at_300_K_per_cm3": 4.2e+20, "valence_top_at": "zone-boundary point k = (0, 0.5, 1)", "distance_to_the_next_valence_band_of_its_spin_eV": 0.14, "distance_to_the_valence_top_of_the_other_spin_eV": 1.58}, "structure": {"cell": {"a": 5.225, "c": 14.184}, "sites": [["Mg", "3a", 0, 0, 0], ["Mg", "3a", 0, 0, 0.5109], ["Mn", "3a", 0, 0, 0.2066], ["Pu", "3a", 0, 0, 0.717], ["O", "9b", -0.0235, 0.6697, 0.6091], ["O", "9b", 0.0436, 0.3897, 0.7855]], "relaxed_in": "r²SCAN+U (U = 1.7 eV on Mn)", "starting_structure": "a calculated one from the Alexandria database"}, "ground_state": {"method": "r²SCAN+U", "program": "dft", "energy_above_hull_meV_per_atom": 159, "magnetic_order": "ferromagnetic"}, "notes_on_the_results": {"notes": ["The gap of these bands, 0.72 eV, is well under HSE06's, 2.53, so their edges may be other states than the real ones, or have other shapes.", "The remaining notes are on the crystal's structure and ground state.", "The ground state's moments on plutonium are the spins alone, without the orbital moments that spin–orbit coupling brings. The real moments on plutonium, and their order, may be quite different, or they may vanish."], "on_the_method": {"known_error": "We have no test on magnets or on bands as narrow as its holes', whose masses depend strongly on the functional and the U, and whose real carriers often hop as small polarons."}}, "run_times": {"this_property": ["r²SCAN+U single point with band energies, 5 runs (10 atoms, 8×8×8 k-mesh, spin-polarised): from 55 s (bands at 78 k-points) to 72 s (bands at 260 k-points) on 16 vCPUs (Intel Xeon), summing to 5.2 min.", "BoltzTraP2, band interpolation and Boltzmann transport (10 atoms, 5 bands, 595 irreducible k-points): 18 s on 4 vCPUs (AMD EPYC).", "Together these used 85 vCPU-minutes."]}}